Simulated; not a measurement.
{"formula": "CuC4N10H10Cl2", "space_group": "P-1", "property": "electric field gradients and quadrupole couplings", "method": {"name": "r²SCAN+rVV10", "program": "dft", "known_error": "In our tests on 74 crystals, none a known magnet or with a U, 83 quadrupole couplings lay typically 10% from the measured ones, but small ones can be far off, and in four salts with nearly degenerate d orbitals Fe's Mössbauer splittings were mostly 1.6 to 3 times too large."}, "notes": ["The gradients are for atoms at rest. Vzz is the tensor's principal value of largest size. A coupling is the size of eQVzz/h, for the isotope's tabulated quadrupole moment Q (Stone, IAEA, INDC(NDS)-0833, 2021). A site's number counts its element's sites in the structure's order.", "The gradients are those of the magnetic state, whose order, uneven filling of the orbitals or slight distortion can give a site a gradient or an asymmetry that the structure's symmetry forbids. Where it makes a site's atoms differ, the largest is given. An NQR line leaves out the hyperfine field of that order, which would split it.", "Our tests had no ²H, and no ¹⁴N in a molecule. Where water or a CH₃, NH₃ or NH₄ group turns, a measured coupling is an average, and can be far smaller.", "The remaining notes are on the crystal's structure and ground state.", "r²SCAN binds monovalent Cu in halides too weakly against divalent Cu and the metal, by 0.3 to 0.5 eV for each Cu atom in our tests against measurement. So it makes the real CuCl, CuBr and CuI unstable, and halides with less Cu too stable.", "Without a U, the gap in r²SCAN+rVV10 of a compound with moments on an open d shell can be several times too narrow.", "r²SCAN+rVV10 can choose the wrong magnetic order, or give one to a crystal that really has none."], "caution": "Some of these results are doubtful; see the notes after them.", "structure": {"cell": {"a": 5.086, "b": 6.175, "c": 8.884, "alpha": 101.04, "beta": 102.18, "gamma": 90.77}, "sites": [["Cu", "1a", 0, 0, 0], ["C", "2i", 0.3086, 0.7361, 0.5327], ["C", "2i", 0.4692, 0.7853, 0.1792], ["N", "2i", 0.156, 0.89, 0.3029], ["N", "2i", 0.2359, 0.8905, 0.1706], ["N", "2i", 0.3388, 0.7894, 0.385], ["N", "2i", 0.3856, 0.2409, 0.9348], ["N", "2i", 0.4605, 0.2796, 0.6838], ["H", "2i", 0.2273, 0.5661, 0.5108], ["H", "2i", 0.1705, 0.8486, 0.5802], ["H", "2i", 0.2502, 0.3602, 0.9242], ["H", "2i", 0.506, 0.7513, 0.6119], ["H", "2i", 0.4939, 0.7358, 0.9556], ["Cl", "2i", 0.0224, 0.6688, 0.8302]], "relaxed_in": "r²SCAN+rVV10", "starting_structure": "a measured one from the Crystallography Open Database"}, "values": {"sites": {"Cu": {"Vzz_1e21_V_per_m2": -9.81, "asymmetry": 0.03, "Vzz_axis": "at 88° to its shortest bond (to N)", "isotope": "63Cu", "quadrupole_coupling_size_MHz": 52.2, "highest_NQR_line_MHz": 26.1}, "C1": {"Vzz_1e21_V_per_m2": 4.42, "asymmetry": 0.12}, "C2": {"Vzz_1e21_V_per_m2": 1.22, "asymmetry": 0.87}, "N1": {"Vzz_1e21_V_per_m2": -8.46, "asymmetry": 0.7, "isotope": "14N", "quadrupole_coupling_size_MHz": 4.18, "highest_NQR_line_MHz": 3.87}, "N2": {"Vzz_1e21_V_per_m2": 6.25, "asymmetry": 0.39, "isotope": "14N", "quadrupole_coupling_size_MHz": 3.09, "highest_NQR_line_MHz": 2.62}, "N3": {"Vzz_1e21_V_per_m2": -5.1, "asymmetry": 0.91, "isotope": "14N", "quadrupole_coupling_size_MHz": 2.52, "highest_NQR_line_MHz": 2.46}, "N4": {"Vzz_1e21_V_per_m2": -7.97, "asymmetry": 0.42, "isotope": "14N", "quadrupole_coupling_size_MHz": 3.94, "highest_NQR_line_MHz": 3.37}, "N5": {"Vzz_1e21_V_per_m2": 7.91, "asymmetry": 0.97, "isotope": "14N", "quadrupole_coupling_size_MHz": 3.91, "highest_NQR_line_MHz": 3.88}, "H1": {"Vzz_1e21_V_per_m2": 2.73, "asymmetry": 0.06, "isotope": "2H", "quadrupole_coupling_size_MHz": 0.189, "highest_NQR_line_MHz": 0.144}, "H2": {"Vzz_1e21_V_per_m2": 2.69, "asymmetry": 0.08, "isotope": "2H", "quadrupole_coupling_size_MHz": 0.186, "highest_NQR_line_MHz": 0.143}, "H3": {"Vzz_1e21_V_per_m2": 3.29, "asymmetry": 0.14, "isotope": "2H", "quadrupole_coupling_size_MHz": 0.228, "highest_NQR_line_MHz": 0.178}, "H4": {"Vzz_1e21_V_per_m2": 2.71, "asymmetry": 0.07, "isotope": "2H", "quadrupole_coupling_size_MHz": 0.187, "highest_NQR_line_MHz": 0.144}, "H5": {"Vzz_1e21_V_per_m2": 3.37, "asymmetry": 0.15, "isotope": "2H", "quadrupole_coupling_size_MHz": 0.233, "highest_NQR_line_MHz": 0.183}, "Cl": {"Vzz_1e21_V_per_m2": 11.9, "asymmetry": 0.21, "isotope": "35Cl", "quadrupole_coupling_size_MHz": 23.5, "highest_NQR_line_MHz": 11.9}}}, "ground_state": {"method": "r²SCAN+rVV10", "program": "dft", "energy_above_hull_meV_per_atom": 254, "magnetic_order": "ferromagnetic", "kind_of_order_is_decided_in_this_method": false}, "notes_on_the_results": {"notes": ["By Löwdin's projections, Cu's d orbitals hold 9.36 electrons, and dxy + dx²−y² − (dxz + dyz)/2 − dz² is −0.54, with z along the axis of Vzz. These counts move charge from anions to cations, so they compare only between sites with like neighbours, and to about 0.03 electron. A positive imbalance makes Vzz more positive, but uneven p orbitals, which aren't counted, often outweigh it.", "Where the asymmetry is near 1, Vzz's sign and axis say little.", "The remaining notes are on the crystal's structure and ground state.", "Its volume ends 5% smaller than in the measured structure from which it began. The calculation leaves out thermal and zero-point expansion.", "The magnetic order is undecided, since the lowest states are too close to rank with confidence.", "The gap depends on the order: in r²SCAN+rVV10 and on the same k-points, another state, with opposed spins and no net moment, has a gap that is 0.07 eV wider."]}, "run_times": {"this_property": ["r²SCAN+rVV10 single point with electric field gradients (27 atoms, 160 k-points, spin-polarised): 46 s on 16 vCPUs (Intel Xeon).", "r²SCAN+rVV10 single point (27 atoms, 160 k-points, spin-polarised): 43 s on 16 vCPUs (AMD EPYC).", "Together these used 24 vCPU-minutes."]}}